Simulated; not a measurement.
{"formula": "La8Ga2Ti2O19", "space_group": "Pm", "property": "relaxed structure and formation energy", "method": {"name": "r²SCAN", "program": "dft", "known_error": "On oxides and halides in our tests, it missed measured formation enthalpies by 0.07 eV per atom and volumes by 1% on average. Its competing phases and elements may have used any of our builds. Put on one zero, their energies agreed within 0.13 meV per atom in nine of ten, but about one magnetic run in fifty ended in another state."}, "notes": ["The hull is built from a list of measured and predicted phases of these elements, in the same method. Most of those were relaxed by a learned potential and then loosely by DFT, which in a few left the potential's cell as it was.", "In our tests the cohesive energies of 22 transition metals missed by 0.4 eV per atom on average, and a compound carries its elements' errors in proportion.", "A label such as La1 counts that element's sites, in the structure's order.", "Our list of phases has no other structure of this formula, so none was compared.", "The relaxed crystal is itself among the listed phases, one from the Materials Project.", "In a wide-gap oxide of Ti, V, Nb, Ta, Mo or W, the gap in r²SCAN is typically 0 to 15% below the measured edge of absorption, by our tests."], "structure": {"cell": {"a": 11.141, "b": 3.933, "c": 11.288, "beta": 90.16}, "sites": [["La", "1a", 0, 0, 0], ["La", "1a", 0.0433, 0, 0.6577], ["La", "1a", 0.4948, 0, 0.9243], ["La", "1a", 0.5369, 0, 0.2776], ["La", "1b", 0.2816, 0.5, 0.131], ["La", "1b", 0.321, 0.5, 0.5148], ["La", "1b", 0.7726, 0.5, 0.7821], ["La", "1b", 0.8039, 0.5, 0.4324], ["Ga", "1a", 0.0859, 0, 0.3415], ["Ga", "1b", 0.2056, 0.5, 0.845], ["Ti", "1a", 0.5993, 0, 0.5924], ["Ti", "1b", 0.7045, 0.5, 0.0865], ["O", "1a", 0.1405, 0, 0.1951], ["O", "1a", 0.1556, 0, 0.8406], ["O", "1a", 0.1865, 0, 0.4658], ["O", "1a", 0.3999, 0, 0.113], ["O", "1a", 0.4411, 0, 0.5583], ["O", "1a", 0.637, 0, 0.7518], ["O", "1a", 0.6613, 0, 0.0925], ["O", "1a", 0.6822, 0, 0.4478], ["O", "1a", 0.8955, 0, 0.8174], ["O", "1a", 0.9332, 0, 0.3822], ["O", "1b", 0.1173, 0.5, 0.9941], ["O", "1b", 0.1847, 0.5, 0.6765], ["O", "1b", 0.3598, 0.5, 0.9086], ["O", "1b", 0.3992, 0.5, 0.3207], ["O", "1b", 0.6193, 0.5, 0.9433], ["O", "1b", 0.6377, 0.5, 0.5937], ["O", "1b", 0.6674, 0.5, 0.2517], ["O", "1b", 0.8574, 0.5, 0.041], ["O", "1b", 0.9134, 0.5, 0.6138]], "relaxed_in": "r²SCAN", "before_relaxation": {"source": "a calculated one from the Materials Project", "space_group": "Pm", "cell": {"a": 11.185, "b": 3.957, "c": 11.406, "beta": 90.09}, "sites": [["La", "1a", 0, 0, 0], ["La", "1a", 0.0379, 0, 0.662], ["La", "1a", 0.4947, 0, 0.9308], ["La", "1a", 0.5353, 0, 0.2817], ["La", "1b", 0.2788, 0.5, 0.137], ["La", "1b", 0.317, 0.5, 0.5167], ["La", "1b", 0.7666, 0.5, 0.7841], ["La", "1b", 0.8018, 0.5, 0.4381], ["Ga", "1a", 0.0837, 0, 0.3471], ["Ga", "1b", 0.2071, 0.5, 0.846], ["Ti", "1a", 0.5949, 0, 0.5933], ["Ti", "1b", 0.7059, 0.5, 0.0921], ["O", "1a", 0.1352, 0, 0.1994], ["O", "1a", 0.1551, 0, 0.8421], ["O", "1a", 0.1854, 0, 0.4711], ["O", "1a", 0.3962, 0, 0.1179], ["O", "1a", 0.4382, 0, 0.5499], ["O", "1a", 0.6303, 0, 0.7544], ["O", "1a", 0.6625, 0, 0.0989], ["O", "1a", 0.6821, 0, 0.4512], ["O", "1a", 0.8916, 0, 0.8209], ["O", "1a", 0.9323, 0, 0.3952], ["O", "1b", 0.1185, 0.5, 0.9973], ["O", "1b", 0.1781, 0.5, 0.6772], ["O", "1b", 0.3636, 0.5, 0.9061], ["O", "1b", 0.3953, 0.5, 0.3229], ["O", "1b", 0.6192, 0.5, 0.9494], ["O", "1b", 0.6314, 0.5, 0.5958], ["O", "1b", 0.6661, 0.5, 0.2574], ["O", "1b", 0.8598, 0.5, 0.0457], ["O", "1b", 0.906, 0.5, 0.6202]]}}, "values": {"formation_energy_eV_per_atom": -3.405, "energy_above_hull_meV_per_atom": 52, "cohesive_energy_eV_per_atom": 6.65, "band_gap_eV": 3.05, "gap_is_direct": false, "least_direct_gap_eV": 3.19, "density_g_per_cm3": 5.54, "volume_Å3_per_atom": 15.95, "magnetic_order": "none", "dimensions_of_bonding": 3, "is_polar": true, "nearest_neighbours_Å": {"Ga–O": 1.76, "Ti–O": 1.78, "La–O": 2.36}, "neighbours": {"La1, La2 and La5": "7 O at 2.36 to 2.70 Å [more O from 3.34 Å]", "La3 and La8": "7 O at 2.38 to 2.65 Å", "La4": "8 O (7 at 2.40 to 2.54 and 1 at 3.35 Å) [distorted LaO₈ cube]", "La6": "6 O at 2.36 to 2.53 Å [LaO₆ octahedron, angles 75 to 108°]", "La7": "8 O (7 at 2.43 to 2.60 and 1 at 3.07 Å) [distorted LaO₈ cube]", "Ga1": "3 O (2 at 1.76 and 1 at 1.79 Å) [GaO₃ trigonal plane]", "Ga2": "5 O at 1.86 to 2.04 Å [GaO₅ square pyramid]", "Ti1 and Ti2": "5 O at 1.78 to 2.03 Å [TiO₅ square pyramid]", "O1, O3, O12 and O13": "1 Ga at 1.76 to 1.92 Å and 3 La at 2.38 to 2.70 Å", "O2": "2 Ga at 2.04 Å (148° apart) and 2 La at 2.41 and 2.50 Å", "O4": "4 La (3 at 2.38 and 1 at 2.40 Å)", "O5 and O18": "1 Ti at 1.78 to 1.80 Å and 3 La (2 at 2.43 to 2.57 and 1 at 3.07 to 3.35 Å)", "O6, O8, O15 and O17": "1 Ti at 1.85 to 1.91 Å and 3 La at 2.39 to 2.54 Å", "O7 and O16": "2 Ti at 2.01 to 2.03 Å (152 to 155° apart) and 2 La at 2.51 to 2.65 Å", "O9": "4 La (1 at 2.36, 2 at 2.43 and 1 at 2.44 Å)", "O10": "1 Ga at 1.76 Å and 2 La at 2.50 Å", "O11": "1 Ga at 1.95 Å and 3 La (2 at 2.36 and 1 at 2.39 Å)", "O14": "4 La (1 at 2.36, 1 at 2.51 and 2 at 2.54 Å)", "O19": "4 La (1 at 2.38, 1 at 2.47 and 2 at 2.49 Å)"}, "shortest_distances_of_other_pairs_Å": {"La–Ga": 3.34, "La–Ti": 3.47, "La–La": 3.83, "Ga–Ga": 3.93, "Ti–Ti": 3.93}, "lowest_mixture_of_other_formulas": [{"formula": "La2TiO5", "space_group": "Pnma", "share_of_atoms": 0.516, "formation_energy_eV_per_atom": -3.678, "structure_is_from": "the Materials Project"}, {"formula": "La4Ga2O9", "space_group": "P2_1/c", "share_of_atoms": 0.484, "formation_energy_eV_per_atom": -3.22, "structure_is_from": "the Materials Project"}], "energy_above_that_mixture_meV_per_atom": 52}, "notes_on_the_results": {"notes": ["DFT reaches this structure both by itself and after a learned potential has taken the relaxation's first steps. No distortion of lower symmetry was looked for, except any that an order of spins or orbitals brings, so the crystal may be unstable against one.", "Through its 6 to 8 O, each La shares edges with 5 to 9 La, 0 to 2 Ga and 0 to 3 Ti, and corners with 0 to 2 La, 0 to 3 Ga and 0 to 2 Ti. Through its 3 O, Ga1 shares corners with 8 La. Through its 5 O, Ga2 shares edges with 5 La, and corners with 3 La and 2 Ga (Ga–O–Ga 148°). Through its 5 O, each Ti shares edges with 5 La, and corners with 3 La and 2 Ti (Ti–O–Ti 152 to 155°).", "The formation energy is relative to double hcp La, α-Ga, ω-Ti (lower in r²SCAN than its usual form) and O₂ molecules.", "No moments survive from a start with parallel spins.", "The band gap is indirect, from the zone-boundary point k = (0.5, 0.5, −0.5) to Γ. The least direct gap lies at Γ. Here k is in the reciprocal axes of the conventional cell."]}, "run_times": {"relaxation_and_ground_state": ["The learned potential PET-MAD, first guess at the structure, which DFT may not use (31 atoms): 34 s on 4 vCPUs (AMD EPYC).", "r²SCAN single point, 3 runs (31 atoms): from 59 s to 2.1 min (both of those: 20 k-points, spin-polarised) on 4 vCPUs, summing to 4.2 min.", "r²SCAN relaxation, 2 runs (31 atoms, 6 steps): 49 s (20 k-points) and 94 s (12 k-points) on 4 vCPUs.", "r²SCAN single point with band energies, 2 runs (31 atoms, 20 k-points): 30 s (bands at 42 k-points) and 31 s (bands at 65 k-points) on 16 vCPUs (AMD EPYC).", "Together these used 45 vCPU-minutes."]}}